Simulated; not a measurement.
{"formula": "La3Co2In3", "space_group": "P-62m", "property": "a calculation that gave no result", "of": {"calculation": "magnetocrystalline anisotropy", "settings": {"functional": "r2SCAN", "self-consistent": false}}, "method": {"name": "magnetocrystalline anisotropy, for the crystal as relaxed in r²SCAN", "program": "dft"}, "notes": ["The remaining notes are on the crystal's structure and ground state.", "r²SCAN puts the magnetic metals Cr, Fe and Co too low in energy beside many of their compounds, so one that has been made can seem unstable, most of all where that element is among its competing phases.", "r²SCAN can give a metal moments that are too large, or that the real one lacks, and can choose the wrong order."], "caution": "The crystal's structure or ground state is in some doubt; see the notes after the results.", "structure": {"cell": {"a": 7.734, "c": 3.985}, "sites": [["La", "3f", 0.4144, 0, 0], ["Co", "2d", "1/3", "2/3", 0.5], ["In", "3g", 0.7636, 0, 0.5]], "relaxed_in": "r²SCAN", "starting_structure": "a guess, made by putting other elements into a known structure and scaling its cell"}, "ground_state": {"method": "r²SCAN", "program": "dft", "energy_above_hull_meV_per_atom": 206, "magnetic_order": "antiferromagnetic"}, "notes_on_the_results": {"notes": ["The anisotropy is not settled, since the spins' response to spin–orbit coupling comes out unstable. An unstable response may be the method's fault, or the calculated collinear order may be no minimum.", "The remaining notes are on the crystal's structure and ground state.", "Another structure of this formula, one from OQMD in space group C2/m, lies 116 meV per atom below the crystal.", "A distortion to a lower symmetry strains the crystal by up to 0.7% and shifts atoms by up to 0.07 Å, which is averaged out in the structure that is given."]}, "run_times": {"this_calculation": ["r²SCAN single point with force-theorem magnetic anisotropy, stopped by an error, 3 runs (16 atoms, 150 k-points, spin-polarised): 4.8 to 21 min each on 16 vCPUs, summing to 38 min."]}}